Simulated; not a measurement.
{"formula": "Tl2ThSe3", "space_group": "C2/m", "property": "refractive index and optical absorption", "method": {"name": "r²SCAN+rVV10 by independent particles, moved to HSE06's gap, without excitons, local fields, phonons or spin–orbit coupling", "program": "dft", "known_error": "In our tests on 54 crystals with direct gaps over 1.2 eV, it missed the refractive index measured below the gap by 3% on average, while Abbe numbers were about a quarter too high, and absorption near the edge was often only half the measured."}, "notes": ["If p, d or f levels of Tl form a band edge, spin–orbit coupling mixes them, which can shrink the spread between polarisations.", "The onsets share the error of HSE06's gap. In our tests on 56 compounds of Tl, Pb or Bi, HSE06 without spin–orbit coupling missed the measured gap by 0.5 eV on average, and was usually too wide.", "Coordinates of k are in the reciprocal axes of the conventional cell.", "The remaining notes are on the crystal's structure and ground state.", "The gap in r²SCAN+rVV10 is typically 20 to 30% too narrow, by our tests.", "With spin–orbit coupling a gap in r²SCAN+rVV10 is usually too narrow, so it needn't be nearer the real one than the gap without."], "caution": "Some of these results are doubtful; see the notes after them.", "values": {"refractive_index_at_long_wavelengths": 2.79, "electronic_permittivity": 7.77, "refractive_index_at_589_nm": 3.09, "refractive_index_at_589_nm_by_polarisation": {"nearly perpendicular to the ab plane": 3.07, "along b": 3.1, "at 4° from a": 3.11}, "birefringence_at_long_wavelengths": 0.014, "birefringence_at_589_nm": 0.042, "abbe_number": null, "onset_of_direct_absorption_at_1_per_μm_eV": 2.62, "onset_above_band_gap_eV": 0.27, "onset_of_direct_absorption_at_10_per_μm_eV": 2.9, "direct_absorption_at_589_nm_per_μm": 0, "efficiency_of_an_ideal_solar_cell_0.5_μm_thick_by_direct_absorption_percent": 8.9}, "structure": {"cell": {"a": 7.654, "b": 13.019, "c": 7.952, "beta": 107.73}, "sites": [["Tl", "2a", 0, 0, 0], ["Tl", "2d", 0, 0.5, 0.5], ["Tl", "4g", 0, 0.3472, 0], ["Th", "4h", 0, 0.1687, 0.5], ["Se", "4i", 0.2025, 0, 0.7075], ["Se", "8j", 0.2397, 0.185, 0.2758]], "relaxed_in": "r²SCAN+rVV10", "starting_structure": "a calculated one from the Alexandria database"}, "ground_state": {"method": "r²SCAN+rVV10", "program": "dft", "energy_above_hull_meV_per_atom": 0, "magnetic_order": "none"}, "notes_on_the_results": {"notes": ["Every transition is moved up by 0.37 eV, which makes the least direct gap 2.61 eV, as in HSE06. The band gap in HSE06 is 2.35 eV, and without phonons nothing is absorbed between the two.", "The transition across r²SCAN+rVV10's least direct gap, at the zone-boundary point k = (0, 1, 0), is allowed: its Kane energy 2|p|²/m is 1.30 eV, as a mean over polarisations.", "Some polarisation reaches 1 per μm at 2.61 eV, and at 2.82 eV all of them do, a spread of 0.20 eV. The first polarisation lies at 12° from a and the last nearly perpendicular to the ab plane, 82° apart.", "Up to 10 eV, the mean ε₂, smoothed by 0.1 eV, has peaks of 16 at 4.6 eV and 2.5 at 8.4 eV.", "The mean index rises by 0.3600 from 656 to 486 nm, for an Abbe number of 5.8, which doesn't count, since the crystal absorbs at or near those wavelengths.", "Sunlight (AM1.5G) offers 8.2 mA/cm² above the band gap of 2.35 eV, of which a film 500 nm thick on a mirror, with no reflection at its front, absorbs 4.7 by direct transitions. With only the radiative loss of a perfect absorber with that gap, a film's efficiency would be 8.9%.", "Spin–orbit coupling, which is left out, narrows the least direct gap by 0.22 eV, and may move the onsets by as much."]}, "run_times": {"this_property": ["HSE06 single point with band energies (12 atoms, 3×3×3 k-mesh, bands at 8 k-points): 31 s on 16 vCPUs (Intel Xeon).", "r²SCAN+rVV10 single point with independent-particle optics (12 atoms, 45 k-points, 176 bands, k·p interpolation between the k-points): 3.6 min on 4 vCPUs (Intel Xeon).", "r²SCAN+rVV10 single point with independent-particle optics (12 atoms, 45 k-points, 1 k-point for the optics, 48 empty bands): 40 s on 4 vCPUs (Intel Xeon).", "Together these used 25 vCPU-minutes."]}}